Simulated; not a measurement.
{"formula": "BaSnO3", "space_group": "Pm-3m", "property": "Seebeck coefficient against doping and temperature", "of": {"carriers": "electrons"}, "method": {"name": "Boltzmann equation at a constant relaxation time, on r²SCAN's bands with spin–orbit coupling", "program": "The DFT code and BoltzTraP2 26.3.1", "known_error": "In our only tests with gaps over 1 eV in r²SCAN, on three oxides and TiCoSb, whose gaps reach 2.2 eV, it fell short of all 14 measured coefficients, typically by a third."}, "notes": ["BoltzTraP2 interpolated the bands from 116 k-points that symmetry leaves distinct, and misses further points near the edges by about 1 meV.", "Each mass is that of one parabolic band with as many electrons and the same conductivity or Seebeck coefficient.", "While one sign of carrier conducts, the coefficient depends on how the relaxation time changes with energy, and not on its length. The second set of values has scattering in proportion to the density of states, which in doped crystals missed measurements by more, nearly always falling short, and sometimes had the wrong sign.", "The highest power factor is sought among the dopings of 10¹⁷ to 10²¹ per cm³ that give the coefficient the carriers' own sign, and leave the Fermi level within 0.5 eV of the gap.", "Doping only moves the Fermi level in the static crystal's bands, which is crude at 10²¹ per cm³. Phonon drag and polarons are left out, and whether the crystal can be so doped or so heated isn't calculated.", "The remaining notes are on the crystal's structure and ground state.", "The gap of an oxide of Zn, Cd, In or tetravalent Sn in r²SCAN is often half the real one."], "caution": "Some of these results are doubtful; see the notes after them.", "structure": {"cell": {"a": 4.131}, "sites": [["Ba", "1a", 0, 0, 0], ["Sn", "1b", 0.5, 0.5, 0.5], ["O", "3c", 0, 0.5, 0.5]], "relaxed_in": "r²SCAN", "starting_structure": "a calculated one from the Open Quantum Materials Database"}, "values": {"net_doping_per_cm3": [1e+18, 1e+19, 1e+20, 1e+21], "seebeck_coefficient_microvolt_per_K": {"300 K": [-286, -115, -30, null], "600 K": [-375, -188, -59, null], "900 K": [-430, -238, -86, null]}, "seebeck_coefficient_with_scattering_by_density_of_states_microvolt_per_K": {"300 K": [-237, -81, -15, null], "600 K": [-325, -143, -31, null], "900 K": [-377, -188, -49, null]}, "conductivity_over_relaxation_time_1e18_per_ohm_m_s": {"300 K": [0.14, 1.4, 12, null], "600 K": [0.13, 1.3, 12, null], "900 K": [0.13, 1.3, 11, null]}, "undoped_seebeck_coefficient_microvolt_per_K": {"900 K": -684}, "undoped_seebeck_coefficient_with_scattering_by_density_of_states_microvolt_per_K": {"900 K": -810}, "undoped_conductivity_over_relaxation_time_1e18_per_ohm_m_s": {"900 K": 0.0009}, "undoped_carriers_of_each_sign_per_cm3": {"900 K": 6400000000000000.0}, "fermi_level_above_the_conduction_band_bottom_eV": {"300 K": [-0.02, 0.08, 0.36, null], "600 K": [-0.09, 0.05, 0.35, null], "900 K": [-0.19, 0.01, 0.34, null]}, "conductivity_mass_in_electron_masses": {"300 K": [0.2, 0.21, 0.24, null], "600 K": [0.21, 0.21, 0.24, null], "900 K": [0.22, 0.22, 0.25, null]}, "seebeck_mass_in_electron_masses": {"300 K": [0.2, 0.2, 0.21, null], "600 K": [0.2, 0.2, 0.21, null], "900 K": [0.2, 0.2, 0.22, null]}, "highest_power_factor_over_relaxation_time_1e10_W_per_m_K2_s": {"300 K": 1.8, "600 K": 5.0, "900 K": 9.1}, "doping_at_that_power_factor_per_cm3": {"300 K": 7e+18, "600 K": 2e+19, "900 K": 4e+19}, "seebeck_coefficient_at_that_power_factor_microvolt_per_K": {"300 K": -134, "600 K": -132, "900 K": -134}, "gap_of_these_bands_eV": 1.57}, "ground_state": {"method": "r²SCAN", "program": "dft", "energy_above_hull_meV_per_atom": 0, "magnetic_order": "none"}, "notes_on_the_results": {"notes": ["The bands have a gap of 1.57 eV, against a gap of 1.56 eV without spin–orbit coupling.", "Within 0.3 eV of their bottom, the conduction bands have minima at Γ (one valley).", "The undoped values hang on the gap, and the coefficient above all on the assumption that electrons and holes have the same relaxation time. At 900 K they hold only for a perfect crystal, since a real one's defects can outnumber so few carriers. At 900 K the coefficient can be tens of μV/K off, since the sums count no state over 18 kT from the Fermi level. At 300 and 600 K the gap is too wide for the sums to give them.", "A null Seebeck coefficient at one doping is where the Fermi level would lie over 0.5 eV beyond the gap, which wasn't calculated.", "The remaining notes are on the crystal's structure and ground state.", "The crystal's relaxation began in space group I4/mcm with 10 atoms in the primitive cell, and ended within 0.03 Å of the higher symmetry of space group Pm-3m."]}, "run_times": {"this_property": ["r²SCAN+SOC single point with band energies, 2 runs (5 atoms, 128 k-points): 7 s (bands at 8 k-points) and 11 s (bands at 35 k-points) on 4 vCPUs (AMD EPYC).", "r²SCAN+SOC single point with band energies (5 atoms, 128 k-points, bands at 113 k-points): 10 s on 16 vCPUs (AMD EPYC).", "BoltzTraP2, band interpolation and Boltzmann transport (5 atoms, 7 bands, 116 irreducible k-points): 7 s on 4 vCPUs (AMD EPYC).", "BoltzTraP2, band interpolation and search for valleys (5 atoms, 7 bands, 116 irreducible k-points): 4 s on 4 vCPUs (AMD EPYC).", "Together these used 4.6 vCPU-minutes."]}}